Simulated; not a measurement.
{"formula": "C11H11BF2O3S", "space_group": "P-1", "property": "effective masses", "method": {"name": "r²SCAN+rVV10 without spin–orbit coupling or phonons, as the bare bands' conductivity masses, averaged over each edge's carriers at 300 K", "program": "The DFT code and BoltzTraP2 26.3.1"}, "notes": ["A carrier's mass is the harmonic mean over directions.", "The distance to the next band is the least at one k-point, among the states within 0.1 eV of the edge.", "A density-of-states mass gives the effective density of states at 300 K, and can lie under the conductivity mass where a band isn't parabolic.", "Values are capped at 50 mₑ. A heavier mass is only rough, and the interpolation's noise can make it far too light.", "Coordinates of k are in the reciprocal axes of the conventional cell.", "The remaining notes are on the crystal's structure and ground state.", "In a crystal of molecules, the gap in r²SCAN+rVV10 was typically 35 to 45% narrower than by G₀W₀ in our tests."], "values": {"electron_mass_mₑ": 4.3, "electron_masses_by_direction_mₑ": {"at 18° from [1−10]": 2.1, "at 12° from [111]": 6.5, "at 16° from [10−1]": 14}, "electron_density_of_states_mass_mₑ": 4.3, "effective_density_of_conduction_states_at_300_K_per_cm3": 2.2e+20, "conduction_bottom_at": "Γ", "distance_to_the_next_conduction_band_eV": 0.16, "hole_mass_mₑ": 8.6, "hole_masses_by_direction_mₑ": {"at 10° from b": 4.0, "at 19° from the normal to the bc plane": 11, "at 4° from the normal to the ab plane": "over 50"}, "hole_density_of_states_mass_mₑ": 7.7, "effective_density_of_valence_states_at_300_K_per_cm3": 5.4e+20, "valence_top_at": "zone-boundary point k = (0, 0.5, −0.5)", "distance_to_the_next_valence_band_eV": 0.04}, "structure": {"cell": {"a": 7.919, "b": 7.805, "c": 10.808, "alpha": 104.11, "beta": 101.79, "gamma": 113.22}, "sites": [["C", "2i", 0.0169, 0.2509, 0.4664], ["C", "2i", 0.095, 0.2112, 0.6908], ["C", "2i", 0.1537, 0.2686, 0.5867], ["C", "2i", 0.1748, 0.7891, 0.548], ["C", "2i", 0.2286, 0.2274, 0.8025], ["C", "2i", 0.2493, 0.5984, 0.0531], ["C", "2i", 0.297, 0.8181, 0.6721], ["C", "2i", 0.3513, 0.3418, 0.5995], ["C", "2i", 0.3737, 0.1079, 0.1357], ["C", "2i", 0.4265, 0.3043, 0.8147], ["C", "2i", 0.4879, 0.3614, 0.7119], ["H", "2i", 0.0573, 0.8504, 0.3173], ["H", "2i", 0.1836, 0.1785, 0.8813], ["H", "2i", 0.1789, 0.5904, 0.9529], ["H", "2i", 0.1948, 0.4492, 0.0582], ["H", "2i", 0.2307, 0.8008, 0.4658], ["H", "2i", 0.2211, 0.6925, 0.1305], ["H", "2i", 0.2203, 0.0694, 0.1149], ["H", "2i", 0.3605, 0.581, 0.2811], ["H", "2i", 0.3969, 0.3832, 0.519], ["H", "2i", 0.3894, -0.005, 0.0641], ["H", "2i", 0.4538, 0.2541, 0.1303], ["B", "2i", 0.025, 0.7141, 0.7546], ["O", "2i", 0.0845, 0.2722, 0.3667], ["O", "2i", 0.2379, 0.8, 0.7738], ["O", "2i", 0.4535, 0.6837, 0.0722], ["S", "2i", 0.4601, 0.1155, 0.3053], ["F", "2i", 0.0033, 0.8194, 0.8676], ["F", "2i", 0.0441, 0.4854, 0.2593]], "relaxed_in": "r²SCAN+rVV10", "starting_structure": "a measured one from the Crystallography Open Database"}, "ground_state": {"method": "r²SCAN+rVV10", "program": "dft", "energy_above_hull_meV_per_atom": 169, "magnetic_order": "none"}, "notes_on_the_results": {"notes": ["Holes, whose edge lies at the zone-boundary point k = (0, 0.5, −0.5): 3.98 mₑ at 10° from b, 11.4 at 19° from the normal to the bc plane and 93 at 4° from the normal to the ab plane, with a harmonic mean of 8.58. Their density-of-states mass, with all bands and valleys, is 7.70 mₑ. At the edge's own wavevector, the next band lies 0.24 eV lower. Among the states within 0.1 eV of the edge, that vertical distance falls to about 0.04 eV."], "on_the_method": {"known_error": "We have no test on crystals of molecules or on bands as narrow as its electrons' and holes', whose masses depend strongly on the functional, and whose real carriers often hop as small polarons."}}, "run_times": {"this_property": ["r²SCAN+rVV10 single point with band energies, 6 runs (58 atoms, 18 k-points): from 13 s (bands at 135 k-points) to 95 s (bands at 320 k-points) on 16 vCPUs, summing to 4.0 min.", "BoltzTraP2, band interpolation and Boltzmann transport (58 atoms, 4 bands, 453 irreducible k-points): 5 s on 4 vCPUs (AMD EPYC).", "Together these used 64 vCPU-minutes."]}}